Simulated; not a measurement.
{"formula": "Rb2Zn3(SeO3)4", "space_group": "P2_1/c", "property": "the band gap in LAK, TASK, mTASK or HLE17, semilocal stand-ins for a hybrid", "method": {"name": "a meta-GGA made for gaps, starting from the crystal as relaxed in r²SCAN", "program": "VASP 6.6.1", "settings": {"functional": "TASK"}, "run_in": "TASK", "in_general": "Each meta-GGA is self-consistent on the ground state's structure and magnetic order, without spin–orbit coupling. Against measured gaps, our mean signed errors for s–p semiconductors and for insulators over 4.5 eV were: TASK +0.1 and −0.5 eV, mTASK +0.4 and +0.5, LAK −0.2 and −2.4, HLE17 −0.3 and −1.7, and r²SCAN −0.6 and −2.5. All were low for oxides with empty d shells, and TASK averaged −0.7 in oxides and fluorides. VASP gives the levels, and our own scripts find the band edges. Any check in GPAW calls Libxc through a wrapper of our own for LAK and HLE17, and makes some of its PAW files afresh."}, "structure": {"cell": {"a": 14.11, "b": 7.082, "c": 14.855, "beta": 94.82}, "sites": [["Rb", "4e", 0.0032, 0.1271, 0.3352], ["Rb", "4e", 0.4953, 0.6605, 0.1717], ["Zn", "4e", 0.1043, 0.1572, 0.0776], ["Zn", "4e", 0.2591, 0.1081, 0.7727], ["Zn", "4e", 0.3864, 0.118, 0.0799], ["Se", "4e", 0.1193, 0.6083, 0.404], ["Se", "4e", 0.2457, 0.5569, 0.7257], ["Se", "4e", 0.255, 0.0119, 0.5581], ["Se", "4e", 0.3841, 0.6705, 0.4064], ["O", "4e", 0.016, 0.7222, 0.3705], ["O", "4e", 0.0781, 0.0909, 0.9501], ["O", "4e", 0.1432, 0.0788, 0.5779], ["O", "4e", 0.1464, 0.532, 0.3008], ["O", "4e", 0.1752, 0.5602, 0.6268], ["O", "4e", 0.2057, 0.1396, 0.2767], ["O", "4e", 0.3005, 0.2109, 0.5146], ["O", "4e", 0.3104, 0.4956, 0.1647], ["O", "4e", 0.3547, 0.0142, 0.1972], ["O", "4e", 0.3715, 0.0458, 0.8566], ["O", "4e", 0.4067, 0.6196, 0.5176], ["O", "4e", 0.4927, 0.7427, 0.3773]], "relaxed_in": "r²SCAN", "starting_structure": "a measured one from the Crystallography Open Database"}, "values": {"band_gap_in_TASK_in_eV": 5.38, "excess_of_the_least_direct_gap_over_the_band_gap_in_TASK_in_eV": 0.02}, "notes_on_the_results": {"notes": ["Band gap in TASK, by VASP, on the structure that r²SCAN gave: 5.38 eV, indirect, from Γ to the zone-boundary point k = (0.5, 0, 0). At their nearest, the two edges' k-points lie 0.22 Å⁻¹ apart. The least direct gap is 5.41 eV, at Γ. Here k is in the reciprocal axes of the conventional cell.", "Band gap in r²SCAN itself, by our DFT code in the ground state: 4.60 eV, indirect, from Γ to a point near k = (0.44, 0.32, 0.04)."]}, "run_times": {"this_calculation": ["VASP, TASK ground state and band-edge search (84 atoms, 8 k-points): 1.7 h on 60 vCPUs (AMD EPYC)."]}}